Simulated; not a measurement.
{"step": "Al(CH3CH(CH2)CH3)2* → Al(CH3CH(CH2)CH3)* + CH3CH(CH2)CH3*", "abbreviations": {"CH3CH(CH2)CH3": "isobutyl, C4H9"}, "face": "IrAl(110)", "about": "Part of a network of reactions for the thermal atomic layer deposition of IrAl on itself. The slab was cut from the crystal at rev-vdW-DF2's lattice (a = 3.006 Å), and is 6.5 Å thick, with its lowest 50% of atoms held and Al and Ir outermost. In rev-vdW-DF2 it had the lowest surface energy, by only 1 to 3%, of 8 endings of 5 low-index faces that aren't polar, each in its smallest cell, at chemical potentials midway between those of the film's equilibria with its two neighbouring solids. In rev-vdW-DF2's tests of this slab with Cl, CO and an adatom, a finer k-mesh than the energies' moved an energy of adsorption by up to 0.04 eV (2.2%), a wider cell (where the site was the same) by 0.02 eV (1.0%), and more held layers by 0.08 eV (4.1%), where the percentages are of those energies' mean size.", "method": "Plane-wave PAW DFT in our DFT code. rev-vdW-DF2 made the structures and vibrations, from starts that learned potentials proposed, and r²SCAN+rVV10, optB88-vdW and RPBE are single points on those structures. optB88-vdW is close kin to rev-vdW-DF2, so their agreement shows little, and RPBE has no dispersion, so it binds large fragments too weakly. A star marks what is adsorbed. Each fragment is alone in its cell on a clean face, where a film that grows is crowded and rough. Energies are electronic, with no zero-point energy unless they say so. The slab is Al32Ir32, with its lowest 32 atoms held, in a cell of 1.02 nm² by 25 Å, with a dipole correction. Its k-mesh is 2×2 shifted for structures and 3×3 for energies, which are extrapolated from a Gaussian smearing of 0.2 eV. Each energy had a search for lower electronic states. rev-vdW-DF2's also tested for a magnet, and the other methods have spin only where it found one. Wavenumbers are with the slab held still, so by the reduced mass the stretch of a bond to one of its atoms is too low, by up to about half where that atom is much the lighter. Reactants and products are each at their lowest found, and apart, from runs that aren't among those timed here. Atoms count as bonded within 1.22 times the sum of their covalent radii plus 0.1 Å, and hollows of different stacking aren't told apart.", "search": "The learned potential PET-MAD began 18 scans and 40 guesses with the bonds half made, and refined the lowest, which it also tried at 24 other places. Another learned potential climbed from 32 copies of the lowest tops. DFT tried 4 of the lowest paths, and a lower one may exist. Moves between sites and conformers are taken to be faster than the step. One calculator jumped between all these structures, which is the likely cause of any warning on its trajectory's energy.", "known_errors": ["Against 15 barriers of small molecules on Ru, Rh, Ir and NiAl, derived from measurements (three are those of functionals that match molecular beams, one of them RPBE), the mean absolute error was 0.41 eV (46% of the mean size) in rev-vdW-DF2, 0.50 (55%) in r²SCAN+rVV10, 0.35 (39%) in optB88-vdW and 0.16 (18%) in RPBE. On average rev-vdW-DF2 put the 7 from the gas 0.56 eV (77%) too low, the 5 splittings on the surface 0.29 eV (31%) too low and the 3 recombinations 0.28 eV (22%) too high. In rev-vdW-DF2, 29 differences between them of over 0.2 eV (0.87 on average) were 58% off, and 86% had the right sign. So rev-vdW-DF2 missed our pass mark (0.2 eV and 25%, with differences under 50% off and 85% right in sign). RPBE met it. Trends between faces are barely tested. No measured case had a halogen, a precursor or a large ligand, or was on Mo or a silicide.", "In all 26 whole reactions that were checked against tabulated enthalpies (of metal halides, carbonyls and RuO₄), all four methods put the way from the gaseous precursor to the film too far uphill, by a mean 1.6 to 1.9 eV a molecule (47% to 57% of the mean size). Their spread doesn't show this error, and how it's shared among the steps is unknown.", "A random 162 steps were searched again on PET-MAD alone, about three times as hard and from another seed. In rev-vdW-DF2 its top was over 0.1 eV lower (about 14% of a typical barrier) in 24, and that much higher in 11. Only 10 of the lower ones were converged saddles that lead to the products, and those were at most 0.5 eV lower.", "As a test of the program alone, VASP made r²SCAN+rVV10 single points on the same structures for 1099 steps of smaller fragments without spin. Its barriers differed from our DFT code's by a mean 0.004 eV (0.6% of their mean size), and by at most 0.03."], "outcome": "The top is a saddle that was converged on DFT's forces, with a negative curvature along its mode. DFT relaxations from its two sides gave the structures before and after it. Those could stop at 0.05 eV/Å, so either may be a shelf and no true minimum.", "top_above_the_reactants_eV": {"rev-vdW-DF2": 0.45, "r²SCAN+rVV10": 0.43, "optB88-vdW": 0.52, "RPBE": 0.36, "range": "0.16 eV, 36% of their mean size (0.09 eV without RPBE)"}, "reaction_energy_eV": {"rev-vdW-DF2": -0.29, "r²SCAN+rVV10": -0.32, "optB88-vdW": -0.19, "RPBE": -0.71, "range": "0.52 eV, 138% of their mean size (0.13 eV without RPBE)", "signs": "agree"}, "rates": {"about": "By transition-state theory, at kT/h over the highest in free energy of the top and the two sides, with no tunnelling, diffusion or count of equivalent paths. Where two fragments meet, a constant is per site, and is to be multiplied by both coverages. The adsorbate's atoms vibrate harmonically on a rigid slab, with imaginary modes and those under 50 cm⁻¹ raised to that, which understates the entropy of what is loosely bound.", "°C": [200, 300, 400], "forward": {"rev-vdW-DF2_zero_point_change_to_the_top_eV": 0.01, "rev-vdW-DF2_prefactor_over_the_top_at_300_°C_per_s": "6.8e+12", "log10_rate_constant_per_s": {"rev-vdW-DF2": [7.8, 8.7, 9.4], "r²SCAN+rVV10": [8.1, 8.9, 9.5], "optB88-vdW": [7.1, 8.1, 8.9], "RPBE": [8.8, 9.5, 10.0], "range": [1.7, 1.4, 1.1], "range_without_RPBE": [1.0, 0.8, 0.6]}}, "backward": {"rev-vdW-DF2_zero_point_change_to_the_top_eV": -0.08, "rev-vdW-DF2_prefactor_over_the_top_at_300_°C_per_s": "2.1e+12", "log10_rate_constant_per_s": {"rev-vdW-DF2": [5.2, 6.5, 7.3], "r²SCAN+rVV10": [5.1, 6.4, 7.3], "optB88-vdW": [5.6, 6.8, 7.6], "RPBE": [1.7, 3.6, 4.9], "range": [3.9, 3.2, 2.7], "range_without_RPBE": [0.5, 0.4, 0.3]}}}, "in_rev-vdW-DF2": {"apart": {"Al(CH3CH(CH2)CH3)2*": "Al to 1 Ir", "Al(CH3CH(CH2)CH3)*": "Al to 2 Al and 2 Ir", "CH3CH(CH2)CH3*": "C to 1 Ir"}, "along_the_path": {"before": {"eV_against_the_top_on_the_structures_mesh": -0.28, "parting_Al1–C2_Å": 2.05, "bonded": "Al to 1 Al and 2 Ir"}, "top": {"eV_against_the_top_on_the_structures_mesh": 0.0, "parting_Al1–C2_Å": 2.69, "bonded": "Al to 2 Al and 2 Ir; C to 1 Al"}, "after": {"eV_against_the_top_on_the_structures_mesh": -0.72, "parting_Al1–C2_Å": 4.21, "bonded": "Al to 2 Al and 2 Ir; C to 1 Ir"}}, "at_the_top": {"bonds_to_the_slab_Å": {"Al1–Ir(s)": [2.47, 2.52], "Al1–Al(s)": [2.65, 3.02], "C2–Al(s)": [2.13]}, "own_bonds_Å": {"C2–H3": 1.15, "C2–C5": 1.54, "C5–C7": 1.52, "C5–C11": 1.53, "Al1–C15": 1.97, "C15–C18": 1.54, "C18–C20": 1.53, "C18–C24": 1.53}, "bader_charge_e": 0.59, "bader_charges_e": {"Al1": 1.98, "C2": -0.67, "C5": 0.06, "C7": 0.01, "C11": 0.02, "C15": -0.68, "C18": 0.08, "C20": 0.03, "C24": 0.01}, "work_function_eV": {"clean": 5.22, "with_it": 4.47}, "d_band_centre_of_the_bonded_atoms_when_clean_eV": -1.69, "largest_move_of_a_slab_atom_Å": 0.11, "wavenumbers_cm-1": "136i 27 36 58 61 65 92 99 118 150 169 206 216 232 233 249 277 302 359 364 373 398 429 465 521 627 662 800 801 884 895 904 931 936 940 962 993 1030 1038 1125 1126 1133 1156 1161 1176 1235 1259 1297 1315 1322 1342 1343 1360 1363 1385 1424 1426 1431 1432 1439 1445 1447 1452 2384 2442 2815 2841 2911 2913 2915 2916 2926 2959 2973 2977 2978 2988 2993 2995 2999 3000", "structure_Å": "Al1 0.00 0.00 1.80; C2 2.35 -1.28 2.03; H3 3.45 -1.05 1.78; H4 2.19 -0.47 2.78; C5 2.34 -2.67 2.70; H6 2.37 -3.44 1.86; C7 1.05 -2.92 3.47; H8 0.15 -2.78 2.84; H9 1.02 -3.96 3.85; H10 0.97 -2.24 4.33; C11 3.57 -2.91 3.57; H12 3.56 -3.93 3.99; H13 4.50 -2.79 2.99; H14 3.59 -2.19 4.41; C15 -0.55 0.28 3.67; H16 -1.06 -0.65 3.98; H17 0.30 0.42 4.37; C18 -1.52 1.48 3.76; H19 -2.17 1.50 2.85; C20 -2.47 1.35 4.96; H21 -3.05 0.42 4.90; H22 -1.90 1.33 5.90; H23 -3.17 2.19 5.00; C24 -0.76 2.80 3.81; H25 -0.18 2.88 4.75; H26 -1.45 3.66 3.76; H27 -0.05 2.89 2.97; Al(s) -1.98 1.31 -0.07; Al(s) 1.56 -1.24 0.05; Ir(s) 0.66 1.30 -0.20; Ir(s) -1.07 -1.17 -0.16"}}, "run_times": ["a search for a fragment's poses with the learned potential PET-MAD (91 atoms): 891 s on 16 vCPUs (AMD EPYC).", "a search for a step's saddles with the learned potential PET-MAD (91 atoms): 695 s on 16 vCPUs (Intel Xeon).", "rev-vdW-DF2 search for a saddle and its ends in our DFT code, with the learned potential PET-MAD choosing the steps, 2 runs (91 atoms): 625 to 771 s each on 16 vCPUs (AMD EPYC, Intel Xeon).", "rev-vdW-DF2 relaxation of a slab in our DFT code (64 atoms): 18 s on 16 vCPUs (AMD EPYC).", "rev-vdW-DF2 single point on a slab in our DFT code, with a search for lower electronic states, 3 runs (64 to 91 atoms): 13 to 755 s each on 16 vCPUs (AMD EPYC, Intel Xeon).", "r²SCAN+rVV10 single point on a slab in our DFT code, with a search for lower electronic states, 2 runs (64 to 91 atoms): 79 to 420 s each on 16 vCPUs (AMD EPYC, Intel Xeon).", "optB88-vdW single point on a slab in our DFT code, with a search for lower electronic states, 2 runs (64 to 91 atoms): 30 to 38 s each on 16 vCPUs (AMD EPYC).", "RPBE single point on a slab in our DFT code, with a search for lower electronic states, 2 runs (64 to 91 atoms): 19 to 29 s each on 16 vCPUs (AMD EPYC).", "searches for saddles and their ends with a learned potential, and not DFT (91 atoms): 28 s on one shared H100.", "rev-vdW-DF2 force constants of an adsorbate by finite differences in our DFT code, 5 runs (91 atoms): 298 to 1,450 s each on 16 vCPUs (AMD EPYC, Intel Xeon)."]}